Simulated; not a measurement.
{"formula": "LuNiC2", "space_group": "Amm2", "property": "relaxed structure and ground state", "method": {"name": "r²SCAN+rVV10", "program": "dft", "in_general": "The crystal is relaxed with density functional theory in a plane-wave PAW code, using r²SCAN+rVV10, with spin. That is r²SCAN, a meta-GGA functional, with the nonlocal rVV10 term for dispersion forces. DFT starts from a learned potential's guess (PET-MAD or PET-OMat) where that lies near the starting structure, and from the starting structure too where the guess goes far. A few collinear magnetic orders are tried wherever a moment survives, and the relaxation keeps the starting symmetry unless such an order lowers it. All this is at 0 K, for perfectly ordered crystals, without zero-point energy, spin–orbit coupling or a Hubbard U."}, "values": {"volume_Å3_per_atom": 11.31, "density_g_per_cm3": 9.46, "formation_energy_eV_per_atom": -0.44, "cohesive_energy_eV_per_atom": 6.67, "band_gap_eV": 0.0, "magnetic_order": "none"}, "structure": {"cell": {"a": 3.44, "b": 4.448, "c": 5.91}, "sites": [["Lu", "2a", 0, 0, 0], ["Ni", "2b", 0.5, 0, 0.3909], ["C", "4e", 0.5, 0.1543, 0.7001]], "relaxed_in": "r²SCAN+rVV10", "starting_structure": "a calculated one from the Materials Project", "before_relaxation": {"space_group": "Amm2", "cell": {"a": 3.448, "b": 4.457, "c": 5.914}, "sites": [["Lu", "2a", 0, 0, 0], ["Ni", "2b", 0.5, 0, 0.3907], ["C", "4e", 0.5, 0.1541, 0.7007]]}}, "notes_on_the_results": {"notes": ["Relaxed LuNiC₂: space group Amm2, 4 atoms in the primitive cell, 11.31 Å³ per atom, 9.46 g/cm³", "Neighbours: Lu has 8 C (4 at 2.56 and 4 at 2.59 Å) and 6 Ni at 2.88 Å. Ni has 4 C (2 at 1.91 and 2 at 1.95 Å) and 6 Lu at 2.88 Å. C has 1 C at 1.37 Å, 2 Ni at 1.91 and 1.95 Å and 4 Lu (2 at 2.56 and 2 at 2.59 Å). The shortest Lu–Lu distance is 3.44 Å and Ni–Ni 3.44 Å.", "Formation energy: −0.440 eV per atom, from hcp Lu (space group P6_3/mmc, ferromagnetic in r²SCAN+rVV10, unlike the real metal; the moments lower it by about 25 meV per atom), ferromagnetic fcc Ni (space group Fm-3m) and graphite (space group P6_3/mmc).", "Magnetism: no moments. No lower state came from starting with parallel spins.", "Band gap (r²SCAN+rVV10): none, so it is a metal. The density of states at the Fermi level, averaged over about 0.1 eV, is 0.22 per eV per atom."]}, "run_times": {"this_calculation": ["r²SCAN+rVV10 single point, 4 runs (4 atoms): from 5 s (640 k-points, light settings) to 12 s (640 k-points, spin-polarised, light settings) on 4 vCPUs, summing to 30 s.", "r²SCAN+rVV10 relaxation (4 atoms, 900 k-points, 5 steps): 21 s on 4 vCPUs (Intel Xeon).", "r²SCAN+rVV10 relaxation (4 atoms, 4,500 k-points, 5 steps): 14 s on 16 vCPUs (AMD EPYC).", "r²SCAN+rVV10 single point with band energies (4 atoms, 972 k-points, bands at 726 k-points): 6 s on 16 vCPUs (AMD EPYC).", "Together these used 8.7 vCPU-minutes."]}}